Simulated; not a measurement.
{"series": "Core levels after adsorption of compounds of Al on amorphous InGaZnO₄ with 6.9 OH per nm²", "what_changes": "the ligands", "about": "These values are gathered from the members' own records, and the series may have further members that aren't given here. A pair of members is compared in the methods that have both. The methods disagree on it if two put it in opposite orders, each by more than any stated margin, and it's otherwise too close to tell if one is within that margin. Signs are counted likewise. A percentage is null where the mean size is within the margin. Agreement between methods doesn't show that they're right.", "quantities": [{"quantity": "Al 2p3/2 binding energy from the clean face's vacuum level, in eV", "methods_and_checks": ["Plane-wave PAW DFT in VASP 6.6.1, as the difference of total energies with and without a core hole, corrected on a surface for the hole's periodic images. Each functional takes the same structure, which r²SCAN+rVV10 in our DFT code relaxed, mostly from a learned potential's proposal. Each element's binding energies are tied to one measured line, so the functionals' agreement on their size shows little, and it's their changes between members that test them. The runs have a frozen core, and on our test molecules r²SCAN's 2p shifts of Al, Si, P and S were on average 6 to 7% larger than all-electron PySCF's, by up to 0.6 eV, and some metals' were off by as large a share or more. A small shift whose initial- and final-state parts nearly cancel can be off by a larger one. A member with unlike atoms of an element gives the sort that its note names. Unless the quantity names an element, that atom can be of another element from one member to the next, as the one that binds comes first. Outside metals each face has its own zero, its vacuum level, so a change of binding energy between faces includes that of their potentials, and spectra wouldn't show it as it stands. Members can differ in their site and coverage, and their own records have the known errors."], "members": [{"member": "AlCl3", "note": "2p3/2 of Al in AlCl3, bonded to 3 Cl, and to O of the surface; its sort is unchecked against measurements", "r²SCAN": 79.48, "HSE06": 79.47, "PBEsol": 79.23}, {"member": "AlMe2Cl", "note": "2p3/2 of Al in AlMe2Cl, bonded to 2 C and Cl, and to O of the surface; its sort is unchecked against measurements", "r²SCAN": 78.32, "HSE06": 78.31, "PBEsol": 78.15}, {"member": "AlMe3", "note": "2p3/2 of Al in AlMe3, bonded to 3 C, and to O of the surface; its sort is unchecked against measurements", "r²SCAN": 77.0, "HSE06": 76.96, "PBEsol": 76.9}, {"member": "AlMe2(OiPr)", "note": "2p3/2 of Al in AlMe2(OiPr), bonded to O and 2 C, and to O of the surface; its sort is unchecked against measurements", "r²SCAN": 77.68, "HSE06": 77.64, "PBEsol": 77.58}, {"member": "AlEt3", "note": "2p3/2 of Al in AlEt3, bonded to 3 C, and to O of the surface; its sort is unchecked against measurements", "r²SCAN": 76.76, "HSE06": 76.73, "PBEsol": 76.63}], "agreement": {"margin": 0.1, "all methods": {"on_each_member's_sign": {"agree": 5, "disagree": 0}, "on_each_pair's_order": {"agree": 10, "disagree": 0}}, "HSE06 against r²SCAN": {"on_each_member's_sign": {"agree": 5, "disagree": 0}, "on_each_pair's_order": {"agree": 10, "disagree": 0}, "mean_difference": -0.026, "mean_absolute_difference_as_percent_of_the_mean_size": 0.0, "mean_absolute_difference_in_changes_between_members_as_percent_of_their_mean_size": 1.3}, "PBEsol against r²SCAN": {"on_each_member's_sign": {"agree": 5, "disagree": 0}, "on_each_pair's_order": {"agree": 10, "disagree": 0}, "mean_difference": -0.15, "mean_absolute_difference_as_percent_of_the_mean_size": 0.2, "mean_absolute_difference_in_changes_between_members_as_percent_of_their_mean_size": 5.5}}}, {"quantity": "shift of the named atom's line from the free molecule's, in eV", "methods_and_checks": ["Plane-wave PAW DFT in VASP 6.6.1, as the difference of total energies with and without a core hole, corrected on a surface for the hole's periodic images. Each functional takes the same structure, which r²SCAN+rVV10 in our DFT code relaxed, mostly from a learned potential's proposal. Each element's binding energies are tied to one measured line, so the functionals' agreement on their size shows little, and it's their changes between members that test them. The runs have a frozen core, and on our test molecules r²SCAN's 2p shifts of Al, Si, P and S were on average 6 to 7% larger than all-electron PySCF's, by up to 0.6 eV, and some metals' were off by as large a share or more. A small shift whose initial- and final-state parts nearly cancel can be off by a larger one. A member with unlike atoms of an element gives the sort that its note names. Unless the quantity names an element, that atom can be of another element from one member to the next, as the one that binds comes first. Outside metals each face has its own zero, its vacuum level, so a change of binding energy between faces includes that of their potentials, and spectra wouldn't show it as it stands. Members can differ in their site and coverage, and their own records have the known errors."], "members": [{"member": "AlCl3", "note": "2p3/2 of Al in AlCl3, bonded to 3 Cl, and to O of the surface; counted from free AlCl3's Al bonded to 3 Cl; its sort is unchecked against measurements", "r²SCAN": -3.15, "HSE06": -3.17, "PBEsol": -3.17}, {"member": "AlMe2Cl", "note": "2p3/2 of Al in AlMe2Cl, bonded to 2 C and Cl, and to O of the surface; counted from free AlMe2Cl's Al bonded to 2 C and Cl; its sort is unchecked against measurements", "r²SCAN": -2.14, "HSE06": -2.12, "PBEsol": -2.22}, {"member": "AlMe3", "note": "2p3/2 of Al in AlMe3, bonded to 3 C, and to O of the surface; counted from free AlMe3's Al bonded to 3 C; its sort is unchecked against measurements", "r²SCAN": -2.34, "HSE06": -2.34, "PBEsol": -2.42}, {"member": "AlMe2(OiPr)", "note": "2p3/2 of Al in AlMe2(OiPr), bonded to O and 2 C, and to O of the surface; counted from free AlMe2(OiPr)'s Al bonded to O and 2 C; its sort is unchecked against measurements", "r²SCAN": -1.76, "HSE06": -1.79, "PBEsol": -1.8}, {"member": "AlEt3", "note": "2p3/2 of Al in AlEt3, bonded to 3 C, and to O of the surface; counted from free AlEt3's Al bonded to 3 C; its sort is unchecked against measurements", "r²SCAN": -2.15, "HSE06": -2.15, "PBEsol": -2.25}], "agreement": {"margin": 0.1, "all methods": {"on_each_member's_sign": {"agree": 5, "disagree": 0}, "on_each_pair's_order": {"agree": 9, "disagree": 0, "too_close_to_tell": 1}}, "HSE06 against r²SCAN": {"on_each_member's_sign": {"agree": 5, "disagree": 0}, "on_each_pair's_order": {"agree": 9, "disagree": 0, "too_close_to_tell": 1}, "mean_difference": -0.006, "mean_absolute_difference_as_percent_of_the_mean_size": 0.6, "mean_absolute_difference_in_changes_between_members_as_percent_of_their_mean_size": 4.0}, "PBEsol against r²SCAN": {"on_each_member's_sign": {"agree": 5, "disagree": 0}, "on_each_pair's_order": {"agree": 9, "disagree": 0, "too_close_to_tell": 1}, "mean_difference": -0.064, "mean_absolute_difference_as_percent_of_the_mean_size": 2.8, "mean_absolute_difference_in_changes_between_members_as_percent_of_their_mean_size": 6.7}}}, {"quantity": "Cl 2p3/2 binding energy from the clean face's vacuum level, in eV", "methods_and_checks": ["Plane-wave PAW DFT in VASP 6.6.1, as the difference of total energies with and without a core hole, corrected on a surface for the hole's periodic images. Each functional takes the same structure, which r²SCAN+rVV10 in our DFT code relaxed, mostly from a learned potential's proposal. Each element's binding energies are tied to one measured line, so the functionals' agreement on their size shows little, and it's their changes between members that test them. The runs have a frozen core, and on our test molecules r²SCAN's 2p shifts of Al, Si, P and S were on average 6 to 7% larger than all-electron PySCF's, by up to 0.6 eV, and some metals' were off by as large a share or more. A small shift whose initial- and final-state parts nearly cancel can be off by a larger one. A member with unlike atoms of an element gives the sort that its note names. Unless the quantity names an element, that atom can be of another element from one member to the next, as the one that binds comes first. Outside metals each face has its own zero, its vacuum level, so a change of binding energy between faces includes that of their potentials, and spectra wouldn't show it as it stands. Members can differ in their site and coverage, and their own records have the known errors."], "members": [{"member": "AlCl3", "note": "2p3/2 of Cl in AlCl3, bonded to Al, and to Ga of the surface; its sort is unchecked against measurements", "r²SCAN": 204.04, "HSE06": 204.06, "PBEsol": 203.98}, {"member": "AlMe2Cl", "note": "2p3/2 of Cl in AlMe2Cl, bonded to Al, and to Zn of the surface; its sort is unchecked against measurements", "r²SCAN": 204.1, "HSE06": 204.12, "PBEsol": 204.06}], "agreement": {"margin": 0.1, "all methods": {"on_each_member's_sign": {"agree": 2, "disagree": 0}, "on_each_pair's_order": {"agree": 0, "disagree": 0, "too_close_to_tell": 1}}, "HSE06 against r²SCAN": {"on_each_member's_sign": {"agree": 2, "disagree": 0}, "on_each_pair's_order": {"agree": 0, "disagree": 0, "too_close_to_tell": 1}, "mean_difference": 0.02, "mean_absolute_difference_as_percent_of_the_mean_size": 0.0, "mean_absolute_difference_in_changes_between_members_as_percent_of_their_mean_size": null}, "PBEsol against r²SCAN": {"on_each_member's_sign": {"agree": 2, "disagree": 0}, "on_each_pair's_order": {"agree": 0, "disagree": 0, "too_close_to_tell": 1}, "mean_difference": -0.05, "mean_absolute_difference_as_percent_of_the_mean_size": 0.0, "mean_absolute_difference_in_changes_between_members_as_percent_of_their_mean_size": null}}}, {"quantity": "shift from the substrate's own line, of a surface atom that the species has changed, in eV", "methods_and_checks": ["Plane-wave PAW DFT in VASP 6.6.1, as the difference of total energies with and without a core hole, corrected on a surface for the hole's periodic images. Each functional takes the same structure, which r²SCAN+rVV10 in our DFT code relaxed, mostly from a learned potential's proposal. Each element's binding energies are tied to one measured line, so the functionals' agreement on their size shows little, and it's their changes between members that test them. The runs have a frozen core, and on our test molecules r²SCAN's 2p shifts of Al, Si, P and S were on average 6 to 7% larger than all-electron PySCF's, by up to 0.6 eV, and some metals' were off by as large a share or more. A small shift whose initial- and final-state parts nearly cancel can be off by a larger one. A member with unlike atoms of an element gives the sort that its note names. Unless the quantity names an element, that atom can be of another element from one member to the next, as the one that binds comes first. Outside metals each face has its own zero, its vacuum level, so a change of binding energy between faces includes that of their potentials, and spectra wouldn't show it as it stands. Members can differ in their site and coverage, and their own records have the known errors."], "members": [{"member": "AlCl3", "note": "1s of surface O bonded to Zn and Ga, and to Al of the species; its sort is unchecked against measurements", "r²SCAN": 0.91, "HSE06": 0.9, "PBEsol": 0.9}, {"member": "AlMe2Cl", "note": "2p3/2 of surface Zn bonded to 3 O, and to Cl of the species; its sort is unchecked against measurements", "r²SCAN": 0.69, "HSE06": 0.7, "PBEsol": 0.66}, {"member": "AlMe3", "note": "1s of surface O bonded to H and Ga, and to Al of the species; its sort is unchecked against measurements", "r²SCAN": 2.63, "HSE06": 2.66, "PBEsol": 2.46}, {"member": "AlMe2(OiPr)", "note": "1s of surface O bonded to Zn and Ga, and to Al of the species; its sort is unchecked against measurements", "r²SCAN": 0.55, "HSE06": 0.52, "PBEsol": 0.56}, {"member": "AlEt3", "note": "1s of surface O bonded to H and Ga, and to Al of the species; its sort is unchecked against measurements", "r²SCAN": 2.49, "HSE06": 2.52, "PBEsol": 2.31}], "agreement": {"margin": 0.1, "all methods": {"on_each_member's_sign": {"agree": 5, "disagree": 0}, "on_each_pair's_order": {"agree": 9, "disagree": 0, "too_close_to_tell": 1}}, "HSE06 against r²SCAN": {"on_each_member's_sign": {"agree": 5, "disagree": 0}, "on_each_pair's_order": {"agree": 10, "disagree": 0}, "mean_difference": 0.006, "mean_absolute_difference_as_percent_of_the_mean_size": 1.5, "mean_absolute_difference_in_changes_between_members_as_percent_of_their_mean_size": 2.7}, "PBEsol against r²SCAN": {"on_each_member's_sign": {"agree": 5, "disagree": 0}, "on_each_pair's_order": {"agree": 9, "disagree": 0, "too_close_to_tell": 1}, "mean_difference": -0.076, "mean_absolute_difference_as_percent_of_the_mean_size": 5.5, "mean_absolute_difference_in_changes_between_members_as_percent_of_their_mean_size": 9.1}}}, {"quantity": "C 1s binding energy from the clean face's vacuum level, in eV", "methods_and_checks": ["Plane-wave PAW DFT in VASP 6.6.1, as the difference of total energies with and without a core hole, corrected on a surface for the hole's periodic images. Each functional takes the same structure, which r²SCAN+rVV10 in our DFT code relaxed, mostly from a learned potential's proposal. Each element's binding energies are tied to one measured line, so the functionals' agreement on their size shows little, and it's their changes between members that test them. The runs have a frozen core, and on our test molecules r²SCAN's 2p shifts of Al, Si, P and S were on average 6 to 7% larger than all-electron PySCF's, by up to 0.6 eV, and some metals' were off by as large a share or more. A small shift whose initial- and final-state parts nearly cancel can be off by a larger one. A member with unlike atoms of an element gives the sort that its note names. Unless the quantity names an element, that atom can be of another element from one member to the next, as the one that binds comes first. Outside metals each face has its own zero, its vacuum level, so a change of binding energy between faces includes that of their potentials, and spectra wouldn't show it as it stands. Members can differ in their site and coverage, and their own records have the known errors."], "members": [{"member": "AlMe2Cl", "note": "1s of C in AlMe2Cl, bonded to 3 H and Al; the mean of 1 at 288.16 and 1 at 288.33 in r²SCAN; its sort is unchecked against measurements", "r²SCAN": 288.25, "HSE06": 288.33, "PBEsol": 288.28}, {"member": "AlMe3", "note": "1s of C in AlMe3, bonded to 3 H and Al; the mean of 1 at 287.68 and 2 at 287.86 in r²SCAN; its sort is unchecked against measurements", "r²SCAN": 287.8, "HSE06": 287.86, "PBEsol": 287.84}, {"member": "AlMe2(OiPr)", "note": "1s of C in AlMe2(OiPr), bonded to H, O and 2 C; its sort is unchecked against measurements", "r²SCAN": 291.4, "HSE06": 291.5, "PBEsol": 291.36}, {"member": "AlEt3", "note": "1s of C in AlEt3, bonded to 2 H, C and Al; its sort is unchecked against measurements", "r²SCAN": 287.84, "HSE06": 287.91, "PBEsol": 287.89}], "agreement": {"margin": 0.1, "all methods": {"on_each_member's_sign": {"agree": 4, "disagree": 0}, "on_each_pair's_order": {"agree": 5, "disagree": 0, "too_close_to_tell": 1}}, "HSE06 against r²SCAN": {"on_each_member's_sign": {"agree": 4, "disagree": 0}, "on_each_pair's_order": {"agree": 5, "disagree": 0, "too_close_to_tell": 1}, "mean_difference": 0.0775, "mean_absolute_difference_as_percent_of_the_mean_size": 0.0, "mean_absolute_difference_in_changes_between_members_as_percent_of_their_mean_size": 1.2}, "PBEsol against r²SCAN": {"on_each_member's_sign": {"agree": 4, "disagree": 0}, "on_each_pair's_order": {"agree": 5, "disagree": 0, "too_close_to_tell": 1}, "mean_difference": 0.02, "mean_absolute_difference_as_percent_of_the_mean_size": 0.0, "mean_absolute_difference_in_changes_between_members_as_percent_of_their_mean_size": 2.5}}}]}